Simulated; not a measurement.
{"formula": "Sr3Cu3(PO4)4", "space_group": "P2_1/c", "property": "core-level shift in X-ray photoemission", "of": {"line": "Sr 3d", "reference": "strontium, in space group 225"}, "method": {"name": "r²SCAN without spin–orbit coupling, with a core electron taken out of one atom in a supercell of 104 atoms, and the valence electrons relaxed (ΔSCF). Our own script subtracts the reference crystal's result", "program": "VASP 6.6.1, with our DFT code and pydefect 0.10.1 for a charged supercell's images", "known_error": "Our only tests on magnets were ten lines of Fe, Co, Ni, NiO, Co₃Sn₂S₂, CuBi₂O₄ and VN (to which r²SCAN gives moments), of which divalent Cu's lay 1.5 eV below the measured one, and the others from 0.7 below to 0.4 above, while in ionic oxides without moments most lines were about 1 eV too high."}, "notes": ["The hole leaves the supercell charged. The screening part includes a correction of +0.52 eV for its periodic images, with the electrons' permittivity of 3.0 to 3.6 that our DFT code gives in PBEsol+U.", "Counted from the valence band's top, as the known error's measurements of such crystals are too, a shift tells as much of that top as of the atom's charge. Counted from the Fermi level, as most spectra are, the line would lie higher by up to that top's real distance from the conduction band. The top is r²SCAN's, whose error differs between kinds of state, so a small shift between two crystals with unlike tops may be the functional's.", "The sites of Sr are numbered as the structure lists them, and a value without a site is the mean over its atoms.", "A positive shift is a higher binding energy than the reference's. The initial-state part is from the level's depth in the ground state, and the screening part is positive where the hole is screened less well than in the reference. Satellites, vibrations and surfaces are left out.", "The level's depth is from the crystal's own cell, and the screening part from two runs of the supercell with the same settings, with the hole and without. There the hole's atom is a species of its own, and the others may have softer PAW files.", "The reference was calculated at its measured structure.", "The remaining notes are on the crystal's structure and ground state.", "r²SCAN can choose the wrong magnetic order, or give one to a crystal that really has none."], "caution": "The crystal's structure or ground state is in some doubt; see the notes after the results.", "structure": {"cell": {"a": 9.23, "b": 4.936, "c": 17.338, "beta": 119.78}, "sites": [["Sr", "2a", 0, 0, 0], ["Sr", "4e", 0.3067, 0.034, 0.2638], ["Cu", "2d", 0.5, 0, 0.5], ["Cu", "4e", 0.2061, 0.5349, 0.3789], ["P", "4e", 0.0333, 0.5234, 0.1637], ["P", "4e", 0.4387, 0.5115, 0.5871], ["O", "4e", 0.0213, 0.6698, 0.6439], ["O", "4e", 0.0935, 0.1322, 0.6094], ["O", "4e", 0.1364, 0.5752, 0.85], ["O", "4e", 0.1749, 0.0165, 0.7625], ["O", "4e", 0.2697, 0.5674, 0.5036], ["O", "4e", 0.4256, 0.1904, 0.9191], ["O", "4e", 0.4358, 0.5888, 0.6709], ["O", "4e", 0.4928, 0.212, 0.5922]], "relaxed_in": "r²SCAN", "starting_structure": "a calculated one from the Materials Project"}, "values": {"binding_energy_from_the_valence_band_top_eV": 132.15, "binding_energy_shift_eV": -2.05, "initial_state_part_eV": -4.18, "screening_part_eV": 2.13, "binding_energy_from_the_valence_band_top_by_site_eV": {"Sr1": 131.89, "Sr2": 132.28}, "binding_energy_shift_by_site_eV": {"Sr1": -2.31, "Sr2": -1.92}, "initial_state_part_by_site_eV": {"Sr1": -4.48, "Sr2": -4.03}, "screening_part_by_site_eV": {"Sr1": 2.17, "Sr2": 2.11}, "counted_from": "the valence band's top", "reference_counted_from": "the Fermi level"}, "ground_state": {"method": "r²SCAN", "program": "our DFT code", "energy_above_hull_meV_per_atom": 6, "magnetic_order": "ferrimagnetic", "kind_of_order_is_decided_in_this_method": false}, "notes_on_the_results": {"notes": ["The spins were started in the crystal's ferrimagnetic order. The reference, strontium, is calculated with no moments allowed, so any shift includes what the moments themselves do.", "The remaining notes are on the crystal's structure and ground state.", "The magnetic order is undecided, since the lowest states are too close to rank with confidence.", "Without a U, the gap in r²SCAN of a compound with moments on an open d shell can be several times too narrow."]}, "run_times": {"this_property": ["Our DFT code, PBEsol+U DFPT permittivity and Born charges with their ground state (52 atoms, 30 k-points, further k-points of its own for the field's response, spin-polarised): 4.0 min on 16 vCPUs (AMD EPYC).", "pydefect, image-charge correction: 2 s on 4 vCPUs (AMD EPYC).", "Its runs, timed or not, include those on its reference."]}}